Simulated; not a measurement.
{"material": "P2₁3 CoSi(110) on Pm-3m Sr₃SnO(110)", "family": "joints between two conductors", "design": {"substrate": "Sr3SnO", "film": "CoSi", "fit": 1}, "method": "One abrupt interface between two stoichiometric slabs in vacuum, at 0 K, with the film strained to the substrate. Indices are on the axes of each space group's standard setting. Each crystal was relaxed beforehand in r²SCAN+rVV10 in VASP. The learned potential PET-MAD ranked its faces and endings, and with D3 chose the arrangement, and but for magnetic metals and some other magnets set the film's thinning and inner displacements and each slab's far face, which DFT holds as they are. r²SCAN+rVV10 in our DFT code (PAW, 480 eV, dipole correction) relaxed up to 6 Å on each side of the interface, and the same atoms of each slab alone, for up to three pairs of endings. The values are those of the pair with the highest work of separation less the cost of its two cuts, which is the potential's less what the bare slabs gain in DFT.", "check_against_measurements": {"summary": "The works were compared with published values for 30 pairs. The 6 pairs of solid elements, whose values rest on estimated surface energies, were 0.27 J/m² off (root mean square), but the 24 of a metal on a carbide, nitride or boride, mostly measured as liquid drops and then raised by 28% (the median by which the solid metals' calculated surface energies exceed their liquids' measured surface tensions), were 1.3 J/m² too high on average, and their differences hardly beat predicting none (1.15 against 1.26 J/m²). The work functions of 41 faces, nearly all of elements, were 0.31 eV off, and 0.11 eV too low on average. Works between other compounds, and the distance, are unchecked. About a fifth of the library was added after this comparison: most of its magnets, ordered alloys and semimetals, every crystal of over 24 atoms, and those with Pr, Nd or a noble gas.", "properties": {"work of separation": {"bar": "missed, with an error in a change of 1.18 J/m², against a bar of 0.45 and 1.44 for predicting no change", "least_change_taken_as_resolved": "1.45 J/m²"}, "contact potential": {"bar": "missed, with an error in a change of 0.41 eV, against a bar of 0.30 and 0.82 for predicting no change", "least_change_taken_as_resolved": "0.45 eV"}}}, "warnings": ["Nothing tests how far the two crystals would react in time, or whether this interface could be grown. Other faces, endings or oxygen contents can give very different values."], "caution": "Some of these results are doubtful; see the notes after them.", "substrate": {"formula": "Sr3SnO", "space_group": "Pm-3m", "lattice_lengths_A": [5.131, 5.131, 5.131], "face": "(110)", "cells_in_the_ending": 1, "outer_planes_before_relaxing": "Sr, SrSnO at 1.8 Å (the cut goes through a plane of Sr₂, and leaves it partly filled, with Sr)", "on_the_relaxed_bare_face": "each element's outermost atom lies at a depth of 0.0 Å for Sr, 1.4 Å for O and 1.6 Å for Sn", "bare_work_function_eV": 1.87}, "film": {"formula": "CoSi", "space_group": "P2_13", "lattice_lengths_A": [4.376, 4.376, 4.376], "face": "(110)", "cells_in_the_ending": 1, "outer_planes_before_relaxing": "Si, CoSi at 0.6 Å, Co₂ at 1.4 Å, CoSi at 2.1 Å", "on_the_relaxed_bare_face": "each element's outermost atom lies at a depth of 0.0 Å for Si and 0.6 Å for Co", "note": "The lattice lengths are the unstrained crystal's, and the bare levels the strained film's.", "bare_work_function_eV": 5.14}, "fit": "4 cells of CoSi(110) on 3 of Sr₃SnO(110), with [001] along [1-11], in 111.7 Å² and 188 atoms; the film is strained by +1.6% and +1.6% in the plane and −0.9% along its normal", "values": {"work_of_separation_J_per_m2": 1.49, "shortest_distance_across_A": 2.79, "contact_potential_eV": 3.27}, "standard_errors": {"contact_potential_eV": 0.05}, "definitions": {"work_of_separation_J_per_m2": "The energy to part the interface into two relaxed slabs, with the film still strained.", "shortest_distance_across_A": "The shortest distance between an atom of the substrate and one of the film.", "contact_potential_eV": "The film's work function less the substrate's, on the bare faces that join.", "standard_errors": "Rough allowances for tied endings, a field in a slab, charge in r²SCAN's bands or a semimetal's gap on the k-mesh. They aren't statistical, and leave out the method's own error."}, "search": ["the learned potential PET-MAD, with D3's dispersion, relaxed 32 placings, and has a work of separation of 1.57 J/m² for this one", "Sr₃SnO ends, before relaxing and in one cell of its face, in Sr, SrSnO at 1.8 Å (the cut goes through a plane of Sr₂, and leaves it partly filled, with Sr)", "CoSi ends, before relaxing and in one cell of its face, in Si, CoSi at 0.6 Å, Co₂ at 1.4 Å, CoSi at 2.1 Å", "CoSi is chiral, and the search may have laid it in either hand"], "other_endings": [], "bonding": "shortest distance across 2.79 Å (Si–Sn, the film's atom first); contacts within 1.17 times their covalent radii and 0.7 Å of both atoms' shortest: Si–Sn 0.9 per nm² at 2.79 Å, Co–Sn 0.9 per nm² at 2.80 Å, Co–Sr 9.8 per nm² at 2.94–3.60 Å, Si–Sr 14.3 per nm² at 3.05–3.58 Å", "structure": {"cell_A": [[5.131, 7.256, 0.0], [-10.262, 7.256, 0.0], [0.0, 0.0, 40.32]], "symbols": "Sr Sr Sn O Sr Sr Sr Sn O Sr Sr Sr Sn O Sr Sr Sr Sn O Sr Sr Sr Sn O Sr Sr Sr Sn O Sr Sr Sr Sn O Sr Sr Sr Sn O Sr Sr Sr Sn O Sr Sr Sr Sn O Sr Sr Sr Sn O Sr Sr Sr Sn O Sr Si Co Si Co Co Co Si Si Si Co Si Co Co Co Si Si Si Co Si Co Co Co Si Si Si Co Si Co Co Co Si Si Si Co Si Co Co Co Si Si Si Co Si Co Co Co Si Si Si Co Si Co Co Co Si Si Si Co Si Co Co Co Si Si Si Co Si Co Co Co Si Si Si Co Si Co Co Co Si Si Si Co Si Co Co Co Si Si Si Co Si Co Co Co Si Si Si Co Si Co Co Co Si Si Si Co Si Co Co Co Si Si Si Co Si Co Co Co Si Si Si Co Si Co Co Co Si Si", "substrate_atoms": 60, "positions_from_the_learned_potential_A": [[-2.57, 9.48, 6.61], [-5.13, 7.12, 7.95], [-5.13, 10.77, 8.15], [-2.57, 7.49, 8.03], [-2.57, 12.58, 9.63], [-2.57, 8.93, 10.03], [-5.13, 10.93, 11.69], [-5.13, 7.2, 11.67], [-2.57, 10.88, 11.68], [-2.57, 9.07, 13.48], [-2.57, 12.7, 13.48], [-5.12, 7.23, 15.39], [-5.17, 10.85, 15.27], [-2.46, 7.28, 15.32], [-2.59, 12.5, 17.05], [-2.5, 9.14, 17.23], [-5.44, 10.75, 19.26], [-5.11, 7.28, 18.72], [-2.96, 10.85, 18.95], [-7.51, 5.61, 20.3], [-7.7, 9.48, 6.61], [-5.13, 14.38, 7.95], [-0.0, 3.52, 8.15], [-7.7, 7.49, 8.03], [2.57, 5.33, 9.63], [-7.7, 8.93, 10.03], [-0.0, 3.67, 11.69], [-5.13, 14.46, 11.67], [-7.7, 10.88, 11.68], [-7.7, 9.07, 13.48], [2.57, 5.44, 13.48], [5.1, 7.21, 15.32], [0.0, 3.59, 15.18], [-7.75, 7.19, 15.33], [2.41, 5.24, 17.01], [-7.86, 8.97, 17.32], [-0.04, 2.84, 19.86], [-5.27, 14.16, 18.88], [2.22, 3.69, 18.82], [2.27, 5.44, 20.56], [-2.57, 2.23, 6.61], [-0.0, 7.12, 7.95], [-0.0, 10.77, 8.15], [2.56, 7.49, 8.03], [-2.57, 5.33, 9.63], [2.56, 8.93, 10.03], [-5.13, 3.67, 11.69], [-0.0, 7.2, 11.67], [-2.57, 3.62, 11.68], [2.57, 9.07, 13.48], [-2.57, 5.44, 13.48], [0.02, 7.34, 15.07], [0.05, 10.82, 15.29], [2.51, 7.22, 15.33], [-2.2, 5.36, 17.09], [2.55, 9.02, 17.33], [-3.89, 4.29, 19.78], [0.19, 8.03, 19.94], [-1.99, 3.62, 18.66], [-2.94, 8.97, 20.64], [-5.24, 5.49, 33.71], [3.31, 7.64, 33.14], [-2.64, 2.51, 33.13], [-1.78, 4.59, 32.51], [-4.39, 3.78, 32.34], [-0.72, 2.31, 31.59], [-3.51, 5.92, 31.85], [2.54, 8.09, 31.09], [-2.62, 3.57, 30.73], [0.74, 9.45, 30.14], [-5.15, 4.35, 30.16], [-4.39, 6.46, 29.5], [-1.82, 1.93, 29.25], [-3.29, 4.13, 28.61], [-0.99, 4.13, 28.64], [-0.04, 9.91, 28.06], [-5.16, 5.37, 27.68], [3.31, 7.63, 27.11], [-2.59, 2.54, 27.1], [-1.83, 4.65, 26.48], [-4.39, 3.73, 26.23], [-0.71, 2.31, 25.58], [-3.57, 5.95, 25.58], [2.56, 8.07, 24.99], [-2.59, 3.53, 24.67], [0.73, 9.42, 24.09], [-5.2, 4.39, 23.94], [-4.37, 6.46, 23.39], [-1.89, 1.95, 23.21], [-3.31, 4.12, 22.65], [-1.01, 4.11, 22.61], [-0.0, 9.89, 22.01], [-0.11, 1.86, 33.71], [-1.82, 11.27, 33.14], [-7.77, 6.14, 33.13], [-6.91, 8.22, 32.51], [-9.52, 7.4, 32.34], [-5.86, 5.94, 31.59], [1.62, 2.3, 31.85], [-2.6, 11.71, 31.09], [-7.75, 7.2, 30.73], [-4.4, 13.08, 30.14], [-0.02, 0.72, 30.16], [0.74, 2.83, 29.5], [-6.95, 5.56, 29.25], [-8.42, 7.76, 28.61], [-6.12, 7.75, 28.64], [-5.17, 13.54, 28.06], [-0.03, 1.74, 27.68], [-1.82, 11.25, 27.12], [-7.73, 6.17, 27.09], [-6.97, 8.28, 26.47], [-9.52, 7.37, 26.23], [-5.85, 5.94, 25.6], [1.57, 2.33, 25.56], [-2.59, 11.72, 25.03], [-7.74, 7.21, 24.62], [-4.42, 13.09, 24.07], [-0.05, 0.77, 23.85], [0.78, 2.85, 23.34], [-7.02, 5.57, 23.27], [-8.4, 7.77, 22.56], [-6.08, 7.71, 22.47], [-5.16, 13.6, 21.86], [-2.67, 9.12, 33.71], [0.75, 4.01, 33.14], [-0.07, 6.14, 33.13], [0.78, 8.22, 32.51], [-1.83, 7.4, 32.34], [1.84, 5.94, 31.59], [-0.94, 9.55, 31.85], [-0.03, 4.46, 31.09], [-0.05, 7.2, 30.73], [-1.83, 5.82, 30.14], [-2.58, 7.97, 30.16], [-1.83, 10.09, 29.5], [0.74, 5.56, 29.25], [-0.73, 7.76, 28.61], [1.58, 7.75, 28.64], [-2.6, 6.28, 28.06], [-2.59, 9.0, 27.68], [0.74, 4.0, 27.11], [-0.02, 6.17, 27.09], [0.74, 8.28, 26.46], [-1.82, 7.37, 26.24], [1.86, 5.94, 25.58], [-1.0, 9.57, 25.58], [-0.02, 4.44, 25.01], [-0.03, 7.19, 24.63], [-1.83, 5.81, 24.15], [-2.64, 8.0, 23.92], [-1.82, 10.09, 23.4], [0.67, 5.56, 23.24], [-0.76, 7.69, 22.54], [1.56, 7.76, 22.52], [-2.5, 6.18, 22.05], [2.46, 5.49, 33.71], [-4.38, 7.64, 33.14], [-5.2, 9.77, 33.13], [-4.35, 11.84, 32.51], [-6.96, 11.03, 32.34], [-3.29, 9.57, 31.59], [4.19, 5.92, 31.85], [-5.16, 8.09, 31.09], [-5.18, 10.83, 30.73], [-6.96, 9.45, 30.14], [2.55, 4.35, 30.16], [3.3, 6.46, 29.5], [-4.39, 9.18, 29.25], [-5.86, 11.38, 28.61], [-3.55, 11.38, 28.64], [-7.73, 9.91, 28.06], [2.54, 5.37, 27.68], [-4.39, 7.63, 27.11], [-5.16, 9.8, 27.09], [-4.4, 11.92, 26.47], [-6.96, 11.0, 26.24], [-3.28, 9.57, 25.59], [4.14, 5.96, 25.55], [-5.17, 8.06, 25.01], [-5.18, 10.83, 24.65], [-6.96, 9.46, 24.13], [2.51, 4.4, 23.89], [3.32, 6.49, 23.35], [-4.47, 9.2, 23.26], [-5.86, 11.41, 22.53], [-3.6, 11.36, 22.69], [-7.54, 9.83, 22.0]], "relaxed_positions_A": [[-2.57, 9.48, 6.61], [-5.13, 7.12, 7.95], [-5.13, 10.77, 8.15], [-2.57, 7.49, 8.03], [-2.57, 12.58, 9.63], [-2.57, 8.93, 10.03], [-5.13, 10.93, 11.69], [-5.13, 7.2, 11.67], [-2.57, 10.88, 11.68], [-2.57, 9.07, 13.48], [-2.57, 12.7, 13.48], [-5.12, 7.24, 15.35], [-5.16, 10.84, 15.25], [-2.46, 7.26, 15.28], [-2.59, 12.48, 17.05], [-2.53, 9.14, 17.22], [-5.44, 10.73, 19.24], [-5.1, 7.24, 18.65], [-2.97, 10.83, 18.93], [-7.53, 5.63, 20.3], [-7.7, 9.48, 6.61], [-5.13, 14.38, 7.95], [-0.0, 3.52, 8.15], [-7.7, 7.49, 8.03], [2.57, 5.33, 9.63], [-7.7, 8.93, 10.03], [-0.0, 3.67, 11.69], [-5.13, 14.46, 11.67], [-7.7, 10.88, 11.68], [-7.7, 9.07, 13.48], [2.57, 5.44, 13.48], [5.1, 7.2, 15.31], [0.01, 3.58, 15.16], [-7.75, 7.19, 15.3], [2.43, 5.2, 16.99], [-7.86, 8.95, 17.31], [-0.07, 2.85, 19.83], [-5.26, 14.12, 18.86], [2.22, 3.68, 18.79], [2.28, 5.44, 20.57], [-2.57, 2.23, 6.61], [-0.0, 7.12, 7.95], [-0.0, 10.77, 8.15], [2.56, 7.49, 8.03], [-2.57, 5.33, 9.63], [2.56, 8.93, 10.03], [-5.13, 3.67, 11.69], [-0.0, 7.2, 11.67], [-2.57, 3.62, 11.68], [2.57, 9.07, 13.48], [-2.57, 5.44, 13.48], [0.03, 7.33, 15.08], [0.05, 10.83, 15.29], [2.52, 7.22, 15.3], [-2.22, 5.36, 17.08], [2.56, 9.01, 17.31], [-3.94, 4.28, 19.76], [0.21, 8.03, 19.94], [-2.04, 3.6, 18.63], [-2.94, 8.93, 20.66], [-5.24, 5.51, 33.72], [3.31, 7.66, 33.16], [-2.64, 2.53, 33.15], [-1.79, 4.6, 32.53], [-4.4, 3.79, 32.36], [-0.73, 2.33, 31.61], [-3.52, 5.94, 31.87], [2.53, 8.1, 31.11], [-2.63, 3.59, 30.75], [0.73, 9.46, 30.16], [-5.16, 4.36, 30.18], [-4.4, 6.48, 29.51], [-1.83, 1.94, 29.27], [-3.3, 4.14, 28.63], [-1.0, 4.14, 28.66], [-0.04, 9.92, 28.08], [-5.16, 5.38, 27.69], [3.31, 7.63, 27.11], [-2.61, 2.55, 27.11], [-1.83, 4.67, 26.5], [-4.4, 3.75, 26.23], [-0.72, 2.32, 25.57], [-3.58, 5.95, 25.58], [2.55, 8.08, 25.0], [-2.6, 3.54, 24.67], [0.73, 9.42, 24.1], [-5.2, 4.4, 23.95], [-4.36, 6.47, 23.36], [-1.9, 1.95, 23.21], [-3.32, 4.13, 22.63], [-1.02, 4.09, 22.62], [-0.0, 9.88, 22.02], [-0.11, 1.88, 33.72], [-1.82, 11.28, 33.16], [-7.78, 6.16, 33.15], [-6.92, 8.23, 32.53], [-9.53, 7.42, 32.36], [-5.86, 5.95, 31.61], [1.61, 2.31, 31.87], [-2.6, 11.73, 31.11], [-7.76, 7.21, 30.75], [-4.4, 13.09, 30.16], [-0.02, 0.73, 30.18], [0.73, 2.85, 29.51], [-6.96, 5.57, 29.27], [-8.43, 7.77, 28.63], [-6.13, 7.77, 28.66], [-5.17, 13.55, 28.08], [-0.03, 1.75, 27.69], [-1.82, 11.26, 27.13], [-7.74, 6.19, 27.1], [-6.97, 8.3, 26.49], [-9.53, 7.38, 26.21], [-5.87, 5.96, 25.6], [1.56, 2.33, 25.56], [-2.59, 11.73, 25.05], [-7.74, 7.21, 24.63], [-4.42, 13.1, 24.06], [-0.05, 0.79, 23.88], [0.79, 2.85, 23.32], [-7.04, 5.57, 23.26], [-8.42, 7.75, 22.56], [-6.1, 7.72, 22.5], [-5.15, 13.6, 21.86], [-2.68, 9.14, 33.72], [0.74, 4.03, 33.16], [-0.08, 6.16, 33.15], [0.78, 8.23, 32.53], [-1.83, 7.42, 32.36], [1.83, 5.95, 31.61], [-0.95, 9.57, 31.87], [-0.04, 4.47, 31.11], [-0.06, 7.21, 30.75], [-1.84, 5.83, 30.16], [-2.59, 7.99, 30.18], [-1.83, 10.1, 29.51], [0.74, 5.57, 29.27], [-0.73, 7.77, 28.63], [1.57, 7.77, 28.66], [-2.61, 6.29, 28.08], [-2.6, 9.01, 27.69], [0.74, 4.01, 27.12], [-0.04, 6.18, 27.1], [0.74, 8.3, 26.48], [-1.83, 7.38, 26.23], [1.85, 5.95, 25.57], [-1.0, 9.57, 25.58], [-0.01, 4.45, 25.02], [-0.03, 7.19, 24.65], [-1.83, 5.81, 24.15], [-2.63, 8.01, 23.92], [-1.81, 10.1, 23.38], [0.64, 5.56, 23.23], [-0.75, 7.7, 22.56], [1.57, 7.76, 22.52], [-2.45, 6.16, 22.03], [2.45, 5.51, 33.72], [-4.39, 7.66, 33.16], [-5.21, 9.78, 33.15], [-4.36, 11.86, 32.53], [-6.96, 11.05, 32.36], [-3.3, 9.58, 31.61], [4.18, 5.94, 31.87], [-5.17, 8.1, 31.11], [-5.19, 10.84, 30.75], [-6.97, 9.46, 30.16], [2.54, 4.36, 30.18], [3.3, 6.48, 29.51], [-4.39, 9.2, 29.27], [-5.87, 11.4, 28.63], [-3.56, 11.4, 28.66], [-7.74, 9.92, 28.08], [2.53, 5.38, 27.69], [-4.39, 7.64, 27.12], [-5.17, 9.81, 27.1], [-4.4, 11.94, 26.49], [-6.96, 11.01, 26.23], [-3.29, 9.59, 25.58], [4.13, 5.96, 25.56], [-5.17, 8.07, 25.02], [-5.19, 10.84, 24.66], [-6.96, 9.46, 24.12], [2.51, 4.41, 23.88], [3.33, 6.5, 23.34], [-4.49, 9.2, 23.26], [-5.84, 11.41, 22.53], [-3.6, 11.34, 22.69], [-7.55, 9.83, 21.99]], "largest_force_eV_per_A": 0.037}, "notes_on_the_results": {"warnings": ["Sr₃SnO has few states at its Fermi level, which its faces, strain or doping can therefore move, and it's calculated without spin–orbit coupling. On this k-mesh its slab shows a gap of 0.10 eV, within which that level is unsure, and the standard errors allow half of it.", "The joined cell has rearranged, moving an atom of Sr in Sr₃SnO by 3.5 Å, and another search could end elsewhere.", "The crystals have begun to react or mix, and the values include that. These atoms have lost at least half of their shortest bonds to their own crystal, and are bonded to the other: 1 Sr of Sr₃SnO (from O to Co)."]}, "run_times": ["structure search with the learned potential PET-MAD and D3 (188 atoms): 358 s on 16 vCPUs (Intel Xeon).", "r²SCAN+rVV10 relaxation of a slab in our DFT code, 2 runs (128 to 188 atoms): 314 to 1,925 s each on 16 vCPUs (Intel Xeon).", "r²SCAN+rVV10 single point of a slab in our DFT code (188 atoms): 787 s on 60 vCPUs (Intel Xeon).", "r²SCAN+rVV10 relaxation of a slab in our DFT code (60 atoms): 297 s on 16 vCPUs (Intel Xeon).", "r²SCAN+rVV10 single point of a slab in our DFT code (60 atoms): 1,025 s on 16 vCPUs (Intel Xeon).", "r²SCAN+rVV10 single point of a slab in our DFT code (128 atoms): 310 s on 16 vCPUs (Intel Xeon)."]}